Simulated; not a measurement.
{"formula": "Ba2NF", "space_group": "I4_1/amd", "property": "band gap", "method": {"name": "HSE06, without phonons or spin–orbit coupling, but for the values that name the coupling", "program": "dft", "known_error": "In our tests on 150 semiconductors to which it gave 1 to 4 eV, HSE06 missed the measured gap by 0.3 eV on average, and was up to about 1 eV too narrow in ionic ones."}, "notes": ["HSE06's band edges were sought on its k-mesh, at points where the ground state's bands lie at or near their edges, and where its own levels pointed to a narrower gap. So a place that symmetry doesn't fix is usually taken from those bands, and is only rough.", "Coordinates of k are in the reciprocal axes of the conventional cell."], "structure": {"origin_choice": 2, "cell": {"a": 5.678, "c": 11.489}, "sites": [["Ba", "8e", 0, 0.25, 0.1055], ["N", "4a", 0, 0.75, 0.125], ["F", "4b", 0, 0.25, 0.375]], "relaxed_in": "r²SCAN", "starting_structure": "a calculated one from the Alexandria database"}, "values": {"band_gap_eV": 1.16, "gap_type": "indirect", "valence_top_at": "near k = (0, 0, 0.56)", "conduction_bottom_at": "Γ", "least_direct_gap_eV": 1.21, "least_direct_gap_at": "Γ", "band_gap_with_spin_orbit_eV": 1.15}, "ground_state": {"method": "r²SCAN", "program": "dft", "energy_above_hull_meV_per_atom": 42, "band_gap_eV": 0.54, "magnetic_order": "none"}, "notes_on_the_results": {"notes": ["The gap with spin–orbit coupling is HSE06's, less the 0.01 eV that the coupling takes from the gap in r²SCAN on this structure.", "The remaining notes are on the crystal's structure and ground state.", "The crystal lies 42 meV per atom above another structure of this formula, one from the Materials Project in space group R-3m."]}, "run_times": {"this_property": ["HSE06 single point with band energies (8 atoms, 75 k-points, bands at 3 k-points): 10 s on 16 vCPUs (AMD EPYC).", "r²SCAN+SOC single point with band energies (8 atoms, 75 k-points, with a search for the band edges over many further k-points): 9 s on 16 vCPUs (AMD EPYC).", "Together these used 5.1 vCPU-minutes.", "Of these, the runs added for a study of the band edges with spin–orbit coupling (methods run: r²SCAN+SOC) used 2.4 vCPU-minutes.", "A calculation may also rest on runs that weren't added for it."]}}